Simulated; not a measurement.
{"formula": "Co2CrS4", "space_group": "Imma", "property": "Bader charges", "method": {"name": "r²SCAN, with Bader's analysis of the density", "program": "our DFT code", "known_error": "In our tests on over 100 crystals, our DFT code's and VASP's mean charges of an element differed by 0.01 e in the median, and by about 0.3 e at most, in perchlorates, where our DFT code's match a calculation with all the electrons."}, "notes": ["Sites are numbered by element in the order of the structure's list, and are given only where an element's atoms differ by 0.05 e or more.", "A Bader charge is not an oxidation state: in a salt it's usually smaller, and in an alloy it also counts how the atoms share the space.", "Our own script averages the atoms' charges, and gives any maximum of the density on a bond between two like atoms of a non-metal or metalloid to those atoms.", "The remaining notes are on the crystal's structure and ground state.", "r²SCAN's large moments can open a gap in a chalcogenide or pnictide of Fe, Co or Ni that is really a metal, as FeSe is, though a real gap may also be over twice as wide.", "r²SCAN can choose the wrong magnetic order, or give one to a crystal that really has none."], "structure": {"cell": {"a": 6.831, "b": 6.86, "c": 9.707}, "sites": [["Co", "4a", 0, 0, 0], ["Co", "4e", 0, 0.25, 0.6251], ["Cr", "4c", 0.25, 0.25, 0.25], ["S", "8h", 0, 0.0123, 0.2355], ["S", "8i", 0.2231, 0.25, 1.0045]], "relaxed_in": "r²SCAN", "starting_structure": "a calculated one from the Alexandria database"}, "values": {"mean_charges_e": {"Co": 0.88, "Cr": 1.4, "S": -0.79}, "charges_of_unlike_sites_e": {"Co1": 0.84, "Co2": 0.92, "S1": -0.84, "S2": -0.74}, "mean_basin_volumes_Å3": {"Co": 11.1, "Cr": 9.3, "S": 20.6}}, "ground_state": {"method": "r²SCAN", "program": "our DFT code", "energy_above_hull_meV_per_atom": 35, "magnetic_order": "antiferromagnetic"}, "run_times": {"this_property": ["Our DFT code, r²SCAN single point with Bader charges (28 atoms, 96 k-points, spin-polarised): 42 s on 16 vCPUs (AMD EPYC)."]}}